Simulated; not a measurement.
{"formula": "EuBi3O4Cl4", "space_group": "Pmm2", "property": "magnetic ground state among collinear orders", "method": {"name": "r²SCAN+rVV10", "program": "dft", "known_error": "On compounds whose moments are Eu's in our tests, it told rightly whether a magnet has a net moment or is an antiferromagnet in 40 of 65, gave a net moment to 25 of the 51 antiferromagnets, and gave moments to all 6 that have no magnetic order. Its competing phases and elements may have used any of our builds. Put on one zero, their energies agreed within 0.13 meV per atom in nine of ten, but about one magnetic run in fifty ended in another state."}, "notes": ["The moments are spins alone, and a site's is that within a sphere whose radius is about 0.4 of its atom's shortest bond.", "A label such as O1 counts that element's sites, in the structure's order.", "The values with spin–orbit coupling rest on a further run, with no atom moved and the spins started along c. All the others leave it out.", "r²SCAN puts Eu's filled 4f levels too high, which narrows the gap of a compound of divalent Eu or closes it, and its volume can be 5% too small. It also binds trivalent Eu too weakly, by about 0.6 eV for each Eu atom beyond its usual error, in our test against measurement.", "Beside the open 4f shell of trivalent Ce, Eu or Yb, the gap in r²SCAN+rVV10 usually opens at the 4f levels, and was 4 to 8 times too narrow in our tests on five oxides."], "caution": "Some of these results are doubtful; see the notes after them.", "structure": {"cell": {"a": 3.882, "b": 7.794, "c": 7.277}, "sites": [["Eu", "1a", 0, 0, 0], ["Bi", "1b", 0, 0.5, 0.0176], ["Bi", "2h", 0.5, 0.2467, 0.3512], ["O", "1c", 0.5, 0, 0.1848], ["O", "1d", 0.5, 0.5, 0.1808], ["O", "2g", 0, 0.2537, 0.1818], ["Cl", "1a", 0, 0, 0.5454], ["Cl", "1b", 0, 0.5, 0.5403], ["Cl", "2h", 0.5, 0.2338, 0.8342]], "relaxed_in": "r²SCAN+rVV10", "starting_structure": "a calculated one, made by putting other elements into a structure from the Materials Project or the Crystallography Open Database and relaxing it with the learned potential PET-OMat"}, "values": {"magnetic_order": "ferromagnetic", "kind_of_order_is_decided_in_this_method": false, "net_moment_μB_per_formula_unit": 6.0, "magnetisation_T": 0.32, "site_moments_μB": {"Eu": 6.02, "O1": -0.07, "O3": -0.03}, "with_spin_orbit": {"sizes_of_spin_moments_μB": {"Eu": 5.99}, "net_spin_moment_μB_per_formula_unit": 5.98}, "without_it_on_the_same_k_points": {"sizes_of_spin_moments_μB": {"Eu": 6.02}, "net_spin_moment_μB_per_formula_unit": 6.0}, "list_of_orders": [{"order": "parallel spins", "energy_meV_per_magnetic_atom": 0}, {"order": "spins opposed in none of the Eu–Eu pairs at 3.88 Å, none at 7.28 Å and all at 7.79 Å", "energy_meV_per_magnetic_atom": 0.1}, {"order": "spins opposed in none of the Eu–Eu pairs at 3.88 Å, all at 7.28 Å and all at 7.79 Å", "energy_meV_per_magnetic_atom": 0.2}, {"order": "spins opposed in none of the Eu–Eu pairs at 3.88 Å, all at 7.28 Å and none at 7.79 Å", "energy_meV_per_magnetic_atom": 0.2}, {"order": "spins opposed in all of the Eu–Eu pairs at 3.88 Å, all at 7.28 Å and all at 7.79 Å", "energy_meV_per_magnetic_atom": 5.5}]}, "ground_state": {"method": "r²SCAN+rVV10", "program": "dft", "energy_above_hull_meV_per_atom": 0}, "notes_on_the_results": {"notes": ["By their coarse meshes of k-points, the list's energies can be several meV off.", "The crystal's strongest bonds, judged by their lengths, formed layers before its relaxation, and now form a three-dimensional network.", "Its Eu has a moment of about 6 μB, which marks it as trivalent, or nearly so. The real trivalent ion has no moment in its ground state, since its orbital moment, which is left out here, cancels its spin. r²SCAN+rVV10 also puts its one empty majority-spin 4f level at or just above the Fermi level, which closes any real gap or makes it far too narrow.", "The magnetic order is undecided, since the lowest states are too close to rank with confidence. One of them has opposed spins and no net moment, and the values are for another.", "This is the lowest state found from nine collinear starts. The list's distances and energies, per Eu, are from rougher runs with fewer k-points, on the structure relaxed from parallel spins. With the full k-points, and relaxed only where that promised a gain, the best other state lies 0.2 meV per Eu higher. The gap depends on the order: in r²SCAN+rVV10 and on the same k-points, another state, with opposed spins and no net moment, has a gap that is 0.05 eV wider. The list leaves out further states, from +5.5 up."]}}